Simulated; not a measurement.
{"formula": "TiPt", "space_group": "Pmma", "property": "relaxed structure and ground state", "method": {"name": "r²SCANh", "program": "dft", "in_general": "The crystal is relaxed with density functional theory in a plane-wave PAW code, using r²SCANh, a hybrid of r²SCAN with a tenth of exact exchange, with spin. DFT starts from a learned potential's guess (PET-MAD or PET-OMat) where that lies near the starting structure, and from the starting structure too where the guess goes far. A few collinear magnetic orders are tried wherever a moment survives, and the relaxation keeps the starting symmetry unless such an order lowers it. All this is at 0 K, for perfectly ordered crystals, without zero-point energy, spin–orbit coupling, a Hubbard U or long-range dispersion forces. Here r²SCAN relaxes each crystal first and searches its magnetic orders. r²SCANh then relaxes it again on a coarser k-mesh, and its energy is corrected to the usual mesh by the change that r²SCAN shows between the two. That leaves an error of about 2 meV per atom in an insulator, and up to 20 in a metal. Where both functionals give a crystal no moments and a gap of over 0.15 eV, and r²SCAN shows that the coarser mesh displaces its structure, that is corrected in the same way.", "caveats": ["In a magnetic alloy or element, r²SCANh has several states of the d orbitals, and one of lower symmetry may lie below this one. In our tests in HSE06 one did in four of eight such metals, by 0.04 to 0.21 eV per atom. Opposed spins can themselves lower the symmetry and reach such a state, so the difference between the two orders may be off by as much."]}, "notes": ["In a magnetic alloy or element, r²SCANh has several states of the d orbitals, and one of lower symmetry may lie below this one. In our tests in HSE06 one did in four of eight such metals, by 0.04 to 0.21 eV per atom. Opposed spins can themselves lower the symmetry and reach such a state, so the difference between the two orders may be off by as much.", "r²SCANh began from r²SCAN's result, and ran on a coarser k-mesh. Its energy is corrected to the usual mesh by the change that r²SCAN shows between the two, which in a metal leaves it uncertain by 5 to 20 meV per atom."], "values": {"volume_Å3_per_atom": 15.37, "density_g_per_cm3": 13.12, "band_gap_eV": 0.0, "magnetic_order": "antiferromagnetic", "net_spin_moment_μB_per_formula_unit": 0.0, "largest_atomic_spin_moment_μB": 0.41}, "structure": {"cell": {"a": 4.591, "b": 2.762, "c": 4.851}, "sites": [["Ti", "2e", 0.25, 0, 0.1995], ["Pt", "2f", 0.25, 0.5, 0.6862]], "relaxed_in": "r²SCANh", "starting_structure": "a calculated one from the Materials Project", "before_relaxation": {"space_group": "Pmma", "cell": {"a": 4.6, "b": 2.768, "c": 4.85}, "sites": [["Ti", "2e", 0.25, 0, 0.1988], ["Pt", "2f", 0.25, 0.5, 0.6878]]}}, "notes_on_the_results": {"notes": ["Relaxed TiPt: space group Pmma, 4 atoms in the primitive cell, 15.37 Å³ per atom, 13.12 g/cm³", "Neighbours: Ti has 8 Pt (2 at 2.73, 4 at 2.74 and 2 at 2.85 Å) and 4 Ti (2 at 2.76 and 2 at 3.00 Å) [anticuboctahedron]. Pt has 8 Ti (2 at 2.73, 4 at 2.74 and 2 at 2.85 Å) and 4 Pt (2 at 2.76 and 2 at 2.92 Å) [anticuboctahedron].", "Formation energy: −1.063 eV per atom, from hcp Ti (space group P6_3/mmc) and fcc Pt (space group Fm-3m, ferromagnetic in the lowest state that our search found in r²SCANh, unlike the real metal).", "Magnetism: undecided, since r²SCANh can't rank its best parallel and opposed orders. The results here are for the one that is antiferromagnetic, with no net moment. Spins are parallel out to 3.00 Å, and opposed in all of the Ti–Ti pairs at 3.71 Å and in none at 4.08 Å. The spins form (001) layers 1.9 to 2.9 Å apart, two up and two down. The moments within atomic spheres, whose radii are about 0.4 of each atom's shortest bond and so grow with it, are Ti ±0.41 μB. r²SCAN searched the magnetic orders from 13 collinear starts, and its best with opposed spins was then relaxed in r²SCANh, as were parallel spins. In r²SCANh it lies 4.5 meV per Ti below them, give or take 40 on these k-meshes, which is too little to rank them. The order that can't be ranked against this one has a net moment. In r²SCAN itself, the best order with opposed spins lies 3.2 meV per Ti below parallel spins.", "r²SCAN had relaxed the crystal to 15.46 Å³ per atom.", "Band gap (r²SCANh): none, so it is a metal."]}, "run_times": {"this_calculation": ["r²SCAN single point, 16 runs: from 5 s (4 atoms, 540 k-points, spin-polarised, light settings) to 57 s (8 atoms, 1,700 k-points, spin-polarised) on 4 vCPUs, summing to 4.4 min.", "r²SCAN single point, 8 runs (spin-polarised): from 7 s (8 atoms, 256 k-points, light settings) to 45 s (4 atoms, 3,400 k-points) on 16 vCPUs, summing to 2.5 min.", "r²SCAN relaxation, 5 runs (spin-polarised): from 7 s (8 atoms, 324 k-points, 5 steps) to 38 s (4 atoms, 3,400 k-points, 6 steps) on 16 vCPUs, summing to 92 s.", "r²SCANh single point, 3 runs (spin-polarised): from 2.4 min (4 atoms, 432 k-points) to 6.0 min (8 atoms, 216 k-points) on 16 vCPUs, summing to 12 min.", "r²SCANh relaxation, 2 runs (spin-polarised, 4 steps): 4.6 min (4 atoms, 432 k-points) and 7.4 min (8 atoms, 216 k-points) on 16 vCPUs (AMD EPYC).", "Together these used 7.8 vCPU-hours."]}}